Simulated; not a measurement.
{"material": "amorphous SiO₂/largely crystalline HfO₂ with an oxide layer of 50% Be and 50% Ho, at 10.9×10¹⁴ cations/cm²", "family": "thinner and thicker dipole layers between amorphous silica and largely crystalline hafnia", "design": {"dopant": "Ho", "codopant": "Be", "share": 50, "cations": 12}, "added_cations_1e14_per_cm2": {"Be": 5.44, "Ho": 5.44}, "method": "Learned potentials made this structure. NEP89 quenched the two films, and PET-MAD relaxed them, and then, with every mass set to 25 u, melted the middle of the stack at 5000 K, held it at 3200 K for 4.5 ps, cooled it to 1400 K in 9 ps and then to 100 K, and relaxed it. r²SCAN in our DFT code at 500 eV (PAW, Γ point, dipole correction) then relaxed it for up to 12 steps, towards 0.12 eV/Å. Atoms tagged 0 stayed where the potentials put them, and those tagged 2 moved as one body. The undoped stacks' and crystalline oxides' values were calculated beforehand in our DFT code, with the same PAW files. A threshold shift is the vacuum step of a blank, which is the same stack with a layer of HfO₂, less this stack's. The learned potential is poor for open 4f shells, so it melted Y in place of Ho, and only the DFT relaxation tells the two apart. There Ho is trivalent, with its 4f electrons held in the core, so their levels are left out of the gap. The blank's layer has as many cations as this one. What HSE06 adds to the blank is taken from a blank with eight. No cell was tested for whether bonds still join the silica to the hafnia.", "check_against_measurements": "At this dose the method failed its check. With La, Al and Y, mean shifts from the blank were 0.37 V off, where predicting no shift gives 0.29, though the three came out in the measured order. From the stack with no layer, which wasn't the check's zero, they were 0.20 V off. The measured values were interpolated or scaled from other doses, and the other elements and quantities are unchecked at this one. No measured shift was compared for Be. No measured shift was compared for Ho.", "limits": "There is no silicon channel, gate metal or fixed charge, and the layer was put at the interface by hand. The potentials have no explicit long-range electrostatics. PET-MAD's energies favour large dipoles more than r²SCAN's do, so it probably exaggerates differences between layers. The slab's free faces can set its gap. The melt's height is fixed by an assumed volume for each oxide, which the added thickness mostly repeats.", "note": "This is one small glass. Its step scatters from glass to glass by 0.6 to 1.2 V, depending on the layer, so only the mean of many is a prediction. A state's shares are as our DFT code divides it among the atoms, and another division would give other shares.", "caution": "Some of these results are doubtful; see the notes after them.", "zero_of_the_shifts": "The blank only adds HfO₂ to HfO₂, which should shift nothing, yet its vacuum step lies 0.41 ± 0.05 V from that of the stack with no layer, for an unknown cause. So the zero of these shifts is unsure by about that much, and those from the blank were mostly more negative than the measured ones. This layer's mean shift is negative from the blank and positive from the stack with no layer, so the calculation doesn't show which way it moves a threshold.", "threshold_shift_of_all_cells_V": {"mean": -0.375, "standard_error": 0.075, "cells": 128, "mean_from_the_stack_with_no_layer": 0.035}, "r2SCAN": {"vacuum_step_hafnia_less_silica_eV": -1.98, "slab_gap_eV": 3.64, "highest_filled_state_shares": {"O": 0.94, "Si": 0.04, "Hf": 0.0, "Ho": 0.02, "Be": 0.0}, "lowest_empty_state_shares": {"O": 0.43, "Si": 0.0, "Hf": 0.54, "Ho": 0.02, "Be": 0.0}, "threshold_shift_V": 0.838, "largest_force_left_eV_per_angstrom": 0.089, "dopants": {"Be": {"effective_coordination_number": 3.27, "oxygen_bond_angstrom": 1.588, "share_of_its_oxygens_on_Si": 0.47, "share_of_its_oxygens_on_Hf": 0.35}, "Ho": {"effective_coordination_number": 4.62, "oxygen_bond_angstrom": 2.197, "share_of_its_oxygens_on_Si": 0.54, "share_of_its_oxygens_on_Hf": 0.38}}, "Si_O_Si_bridges": 40, "oxygens_on_one_Si": 16, "O_O_bonds": 0}, "structure_from_the_learned_potentials": {"cell_angstrom": [10.5, 10.5, 30.0], "elements": "O O O O O O Si O Si Si Si O O O O O Si Si Si O O O O O O Si Si Si O O O Si O O O O Si O O O O Si O O O O Si Si O O Si Si O O Si O O O O O Si Si Si Si O O O Si O O O Si O O Hf O O Hf O Hf O O O Hf O Hf O O O O Hf O Hf Hf Hf Hf O O O O O O Hf O O O Hf O Hf O O O O Hf O O Hf Hf O O O Hf O O Hf O Hf O O O Hf Hf O O O Hf Hf O O O O Hf O O O Ho O O Ho Be O Be O O Ho Ho O Ho O O Be Be O Be Ho Be O O O O O", "tags": "101110011011010001010010011000100001011110010000100011110011111001010101211122122221221112212111211211222111121122221212211221122111221221112221111111111111111111111111111", "positions_angstrom": [[7.894, 2.205, 10.539], [5.072, 6.774, 6.755], [5.145, 6.567, 10.39], [6.476, 6.242, 15.088], [0.668, 8.37, 12.323], [7.881, 7.636, 6.418], [1.552, 8.604, 6.76], [6.698, 8.598, 11.257], [4.723, 5.082, 9.764], [4.148, 9.952, 6.593], [7.675, 9.868, 11.309], [8.196, 7.081, 13.412], [2.979, 3.093, 6.662], [3.579, 1.891, 12.569], [3.766, 5.393, 8.485], [9.77, 1.144, 8.85], [4.413, 2.364, 6.894], [3.651, 8.009, 13.271], [8.202, 1.289, 9.254], [6.032, 4.365, 9.215], [1.189, 4.68, 8.244], [5.832, 3.13, 6.586], [1.382, 0.396, 12.228], [2.469, 7.542, 7.625], [9.342, 5.638, 5.697], [1.167, 6.902, 11.834], [3.033, 0.451, 12.084], [9.357, 4.074, 6.144], [6.7, 7.83, 8.61], [0.802, 9.751, 7.624], [1.078, 6.602, 10.251], [0.252, 5.694, 9.105], [4.373, 0.968, 6.046], [9.897, 6.681, 8.105], [2.63, 5.498, 6.162], [7.807, 6.457, 10.593], [3.447, 0.871, 9.047], [5.214, 7.427, 13.305], [0.559, 9.746, 10.104], [4.123, 4.156, 13.601], [0.119, 5.946, 12.696], [7.42, 2.819, 6.866], [1.883, 1.278, 8.864], [3.968, 4.161, 10.924], [0.444, 3.66, 6.056], [4.423, 2.023, 8.482], [1.805, 4.212, 6.787], [0.62, 0.262, 8.863], [6.964, 0.425, 12.376], [3.784, 10.035, 8.185], [9.432, 7.019, 6.565], [6.34, 7.835, 7.032], [3.57, 9.586, 12.853], [9.911, 4.665, 9.958], [6.572, 7.342, 10.175], [6.281, 3.281, 18.668], [8.34, 2.939, 5.458], [7.462, 1.465, 7.799], [3.18, 7.688, 14.813], [3.626, 0.382, 10.573], [4.412, 3.314, 12.275], [6.721, 7.499, 14.055], [9.485, 6.158, 13.847], [3.541, 6.37, 7.21], [8.438, 3.956, 7.542], [7.697, 10.343, 9.775], [2.795, 9.296, 5.888], [6.027, 3.147, 17.01], [5.598, 9.187, 6.468], [9.197, 9.924, 11.933], [0.24, 7.899, 6.021], [0.304, 9.784, 11.681], [7.74, 3.144, 22.524], [3.628, 3.089, 18.819], [2.212, 6.735, 20.285], [8.941, 6.566, 18.993], [7.74, 10.145, 22.525], [3.902, 1.39, 23.022], [5.999, 3.004, 12.106], [1.236, 6.639, 24.117], [7.784, 1.392, 24.482], [10.268, 6.641, 22.723], [10.267, 3.141, 22.725], [7.529, 3.199, 20.437], [2.531, 4.89, 24.493], [1.237, 3.139, 24.117], [1.132, 8.52, 20.165], [3.793, 10.082, 18.927], [6.376, 1.39, 20.458], [7.784, 4.892, 24.48], [6.491, 3.139, 24.111], [3.617, 8.357, 20.863], [9.154, 4.89, 23.009], [2.284, 3.139, 20.441], [4.897, 4.96, 19.083], [7.62, 10.084, 20.453], [0.09, 1.39, 24.537], [0.93, 6.608, 18.455], [6.329, 8.385, 20.748], [5.344, 1.389, 24.542], [0.976, 3.143, 18.85], [6.302, 9.994, 18.715], [1.237, 10.139, 24.117], [0.09, 4.891, 24.539], [2.49, 6.643, 22.535], [3.645, 1.416, 20.795], [10.193, 4.877, 19.021], [8.864, 4.915, 20.89], [4.945, 1.288, 19.077], [10.266, 10.14, 22.726], [7.175, 3.476, 15.948], [1.111, 4.998, 20.504], [5.015, 10.14, 22.73], [6.49, 6.639, 24.11], [2.531, 1.393, 24.494], [5.343, 8.389, 24.542], [4.977, 8.385, 19.319], [9.154, 1.39, 23.009], [8.827, 1.449, 20.888], [2.489, 3.144, 22.534], [7.741, 6.644, 22.524], [7.561, 6.645, 20.487], [6.309, 4.928, 20.547], [2.532, 8.392, 24.491], [3.903, 8.39, 23.02], [8.838, 8.318, 20.88], [10.057, 8.352, 18.673], [5.344, 4.89, 24.542], [7.783, 8.391, 24.479], [3.64, 4.889, 20.757], [2.211, 10.282, 20.319], [10.082, 1.504, 19.203], [0.089, 8.389, 24.539], [5.015, 3.14, 22.73], [3.724, 6.717, 18.845], [6.491, 10.139, 24.111], [9.154, 8.39, 23.009], [8.24, 5.679, 16.804], [1.069, 1.445, 20.787], [9.234, 10.114, 19.248], [5.015, 6.639, 22.728], [3.902, 4.889, 23.021], [2.489, 10.146, 22.535], [2.49, 5.229, 16.141], [8.351, 8.335, 17.421], [1.562, 7.175, 16.253], [8.942, 3.254, 19.038], [4.95, 4.389, 16.929], [9.286, 2.405, 15.694], [7.31, 10.457, 13.895], [0.602, 9.074, 17.033], [7.511, 5.062, 15.578], [5.496, 1.598, 17.028], [2.74, 6.98, 12.349], [7.889, 4.433, 10.193], [1.991, 3.288, 16.912], [0.915, 1.492, 16.164], [7.539, 10.213, 16.746], [8.939, 1.239, 17.41], [1.264, 0.428, 18.557], [7.84, 6.855, 17.693], [0.95, 0.149, 17.044], [8.891, 4.759, 14.531], [6.879, 1.88, 11.735], [4.318, 5.586, 15.035], [9.59, 5.386, 16.095], [10.25, 6.65, 15.224], [10.436, 4.312, 16.864], [6.88, 9.054, 14.565], [8.059, 0.817, 14.869], [6.311, 6.754, 18.658]]}, "structure_after_r2SCAN": {"cell_angstrom": [10.5, 10.5, 30.0], "elements": "O O O O O O Si O Si Si Si O O O O O Si Si Si O O O O O O Si Si Si O O O Si O O O O Si O O O O Si O O O O Si Si O O Si Si O O Si O O O O O Si Si Si Si O O O Si O O O Si O O Hf O O Hf O Hf O O O Hf O Hf O O O O Hf O Hf Hf Hf Hf O O O O O O Hf O O O Hf O Hf O O O O Hf O O Hf Hf O O O Hf O O Hf O Hf O O O Hf Hf O O O Hf Hf O O O O Hf O O O Ho O O Ho Be O Be O O Ho Ho O Ho O O Be Be O Be Ho Be O O O O O", "tags": "101110011011010001010010011000100001011110010000100011110011111001010101211122122221221112212111211211222111121122221212211221122111221221112221111111111111111111111111111", "positions_angstrom": [[7.87, 2.236, 10.508], [5.072, 6.774, 6.755], [5.12, 6.615, 10.379], [6.365, 6.554, 15.041], [0.629, 8.49, 12.322], [7.881, 7.636, 6.418], [1.552, 8.604, 6.76], [6.686, 8.632, 11.237], [4.725, 5.126, 9.758], [4.148, 9.952, 6.593], [7.64, 9.913, 11.28], [8.108, 7.4, 13.344], [2.979, 3.093, 6.662], [3.504, 2.05, 12.57], [3.766, 5.393, 8.485], [9.77, 1.144, 8.85], [4.413, 2.364, 6.894], [3.576, 8.224, 13.228], [8.202, 1.289, 9.254], [6.037, 4.419, 9.205], [1.189, 4.68, 8.244], [5.832, 3.13, 6.586], [1.305, 0.554, 12.181], [2.469, 7.542, 7.625], [9.342, 5.638, 5.697], [1.124, 7.022, 11.797], [2.96, 0.626, 12.063], [9.357, 4.074, 6.144], [6.7, 7.83, 8.61], [0.802, 9.751, 7.624], [1.063, 6.659, 10.23], [0.252, 5.694, 9.105], [4.373, 0.968, 6.046], [9.897, 6.681, 8.105], [2.63, 5.498, 6.162], [7.766, 6.45, 10.644], [3.447, 0.871, 9.047], [5.131, 7.657, 13.227], [0.555, 9.755, 10.106], [4.165, 4.305, 13.586], [0.03, 6.106, 12.64], [7.42, 2.819, 6.866], [1.883, 1.278, 8.864], [3.954, 4.231, 10.913], [0.444, 3.66, 6.056], [4.423, 2.023, 8.482], [1.805, 4.212, 6.787], [0.62, 0.262, 8.863], [6.876, 0.497, 12.271], [3.784, 10.035, 8.185], [9.432, 7.019, 6.565], [6.34, 7.835, 7.032], [3.48, 9.788, 12.853], [9.922, 4.68, 9.978], [6.56, 7.358, 10.177], [6.052, 3.715, 18.537], [8.34, 2.939, 5.458], [7.462, 1.465, 7.799], [3.136, 7.961, 14.778], [3.616, 0.47, 10.591], [4.405, 3.428, 12.275], [6.625, 7.783, 13.992], [9.385, 6.455, 13.742], [3.541, 6.37, 7.21], [8.438, 3.956, 7.542], [7.684, 10.345, 9.74], [2.795, 9.296, 5.888], [5.858, 3.57, 16.88], [5.598, 9.187, 6.468], [9.156, 10.05, 11.913], [0.24, 7.899, 6.021], [0.26, 9.896, 11.668], [7.449, 3.635, 22.345], [3.388, 3.561, 18.628], [1.967, 7.195, 20.089], [8.77, 7.096, 18.871], [7.448, 10.636, 22.346], [3.61, 1.881, 22.842], [5.979, 3.07, 12.089], [0.945, 7.13, 23.938], [7.492, 1.883, 24.303], [9.977, 7.132, 22.544], [9.976, 3.632, 22.546], [7.29, 3.68, 20.264], [2.239, 5.381, 24.314], [0.945, 3.63, 23.938], [0.881, 8.978, 19.977], [3.555, 10.558, 18.76], [6.122, 1.855, 20.309], [7.492, 5.382, 24.301], [6.199, 3.629, 23.932], [3.354, 8.83, 20.676], [8.862, 5.381, 22.83], [2.035, 3.611, 20.256], [4.671, 5.436, 18.902], [7.373, 10.552, 20.275], [-0.201, 1.88, 24.358], [0.734, 7.055, 18.237], [6.058, 8.86, 20.577], [5.052, 1.88, 24.364], [0.74, 3.579, 18.684], [6.076, 10.464, 18.543], [0.945, 10.629, 23.938], [-0.202, 5.382, 24.36], [2.198, 7.134, 22.356], [3.387, 1.9, 20.616], [9.946, 5.338, 18.788], [8.594, 5.393, 20.708], [4.714, 1.756, 18.92], [9.975, 10.63, 22.547], [7.065, 3.863, 15.88], [0.846, 5.472, 20.294], [4.723, 10.63, 22.551], [6.199, 7.129, 23.931], [2.24, 1.884, 24.315], [5.052, 8.879, 24.363], [4.738, 8.862, 19.138], [8.862, 1.881, 22.83], [8.572, 1.915, 20.7], [2.197, 3.635, 22.355], [7.45, 7.134, 22.345], [7.331, 7.134, 20.305], [6.051, 5.413, 20.365], [2.24, 8.883, 24.312], [3.611, 8.88, 22.841], [8.552, 8.822, 20.744], [9.889, 8.848, 18.416], [5.052, 5.38, 24.363], [7.491, 8.882, 24.3], [3.374, 5.379, 20.564], [1.962, 10.744, 20.139], [9.835, 1.962, 19.024], [-0.202, 8.879, 24.36], [4.723, 3.63, 22.551], [3.501, 7.191, 18.644], [6.199, 10.629, 23.932], [8.863, 8.88, 22.83], [8.174, 6.068, 16.747], [0.817, 1.9, 20.608], [8.981, 10.56, 19.048], [4.724, 7.129, 22.549], [3.61, 5.38, 22.842], [2.197, 10.636, 22.356], [2.348, 5.551, 15.969], [8.175, 8.78, 17.195], [1.457, 7.516, 16.123], [8.708, 3.718, 18.869], [4.832, 4.848, 16.787], [9.123, 2.774, 15.477], [7.181, 10.695, 13.806], [0.467, 9.484, 16.795], [7.398, 5.423, 15.542], [5.286, 2.046, 16.874], [2.688, 7.126, 12.354], [7.899, 4.452, 10.151], [1.78, 3.651, 16.762], [0.698, 1.89, 15.967], [7.338, 10.66, 16.618], [8.721, 1.702, 17.229], [1.004, 0.846, 18.371], [7.694, 7.31, 17.536], [0.756, 0.561, 16.839], [8.762, 5.096, 14.467], [6.828, 1.946, 11.666], [4.198, 5.862, 14.891], [9.476, 5.74, 15.949], [10.158, 6.984, 15.098], [10.294, 4.663, 16.696], [6.75, 9.336, 14.499], [7.879, 1.166, 14.714], [6.126, 7.237, 18.47]]}, "notes_on_the_results": {"known_limit": "Where our DFT code holds a lanthanide's 4f shell in the core, it uses pslibrary's PAW files with an added f projector. That projector was set by agreement with VASP, so a repeat in VASP isn't wholly independent. "}, "run_times": ["melt and quench of 2 cells with the learned potential PET-MAD, 64 runs (171 atoms): 2,297 to 5,352 s each on 4 vCPUs (AMD EPYC, Intel Xeon).", "r²SCAN relaxation in our DFT code, 128 runs (171 atoms): 134 to 730 s each on 16 vCPUs (AMD EPYC, Intel Xeon).", "HSE06 single point in our DFT code, 4 runs (171 atoms): 404 to 484 s each on 16 vCPUs (AMD EPYC)."]}